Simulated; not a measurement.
{"formula": "K3Ce2ScS6", "space_group": "C2/m", "property": "magnetic ground state among collinear orders", "method": {"name": "r²SCAN+rVV10", "program": "dft", "known_error": "On compounds of Ce, Yb and the actinides in our tests, it told rightly whether a magnet has a net moment or is an antiferromagnet in 29 of 41, and gave moments to 30 of 43 that have no magnetic order. Its competing phases and elements may have used any of our builds. Put on one zero, their energies agreed within 0.13 meV per atom in nine of ten, but about one magnetic run in fifty ended in another state."}, "notes": ["The moments are spins alone, and a site's is that within a sphere whose radius is about 0.4 of its atom's shortest bond.", "r²SCAN leaves the 4f electron of trivalent Ce at the Fermi level, which can make an insulator a metal. A partly filled 4f shell has several states in r²SCAN, and a calculation can end in one that is up to 0.1 eV per atom above the lowest.", "Beside the open 4f shell of trivalent Ce, Eu or Yb, the gap in r²SCAN+rVV10 usually opens at the 4f levels, and was 4 to 8 times too narrow in our tests on five oxides.", "The moment on Ce is the spin alone, without the orbital moment, which opposes the spin and is usually larger."], "caution": "Some of these results are doubtful; see the notes after them.", "structure": {"cell": {"a": 7.079, "b": 12.262, "c": 7.627, "beta": 108.1}, "sites": [["K", "2a", 0, 0, 0], ["K", "4g", 0, 0.3308, 0], ["Ce", "4h", 0, 0.1664, 0.5], ["Sc", "2d", 0, 0.5, 0.5], ["S", "4i", 0.2567, 0, 0.7042], ["S", "8j", 0.2241, 0.344, 0.7041]], "relaxed_in": "r²SCAN+rVV10", "starting_structure": "a calculated one from the Alexandria database"}, "values": {"magnetic_order": "ferromagnetic", "kind_of_order_is_decided_in_this_method": false, "net_moment_μB_per_formula_unit": 2.0, "magnetisation_T": 0.074, "site_moments_μB": {"Ce": 0.99}, "list_of_orders": [{"order": "parallel spins", "energy_meV_per_magnetic_atom": 0}, {"order": "spins opposed in none of the Ce–Ce pairs at 4.09 Å and all at 7.62 Å", "energy_meV_per_magnetic_atom": 0.0}, {"order": "spins opposed in all of the Ce–Ce pairs at 4.09 Å and all at 7.62 Å", "energy_meV_per_magnetic_atom": 0.0}, {"order": "spins opposed in all of the Ce–Ce pairs at 4.09 Å and none at 7.62 Å", "energy_meV_per_magnetic_atom": 0.1}]}, "ground_state": {"method": "r²SCAN+rVV10", "program": "dft", "energy_above_hull_meV_per_atom": 23}, "notes_on_the_results": {"notes": ["By their coarse meshes of k-points, the list's energies can be several meV off.", "The lowest orders that were compared lie within 1 meV per magnetic atom of each other, so in this method the crystal would order only below about 10 K, if at all, unless other pairs of spins couple more strongly.", "The magnetic order is undecided, since the lowest states are too close to rank with confidence. One of them has opposed spins and no net moment, and the values are for another.", "This is the lowest state found from 11 collinear starts. The list's distances and energies, per Ce, are from rougher runs with fewer k-points, on the structure relaxed from parallel spins. The gap depends on the order: in r²SCAN+rVV10 and on the same k-points, another state, with opposed spins and no net moment, has a gap that is 0.10 eV wider. The list leaves out further states, from +0.2 up."]}}